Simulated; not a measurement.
{"formula": "Mn2VS6", "space_group": "C2/m", "property": "electric field gradients and quadrupole couplings", "method": {"name": "r²SCAN+rVV10", "program": "dft", "known_error": "In our tests on 74 crystals, none a known magnet or with a U, 83 quadrupole couplings lay typically 10% from the measured ones, but small ones can be far off, and in four salts with nearly degenerate d orbitals Fe's Mössbauer splittings were mostly 1.6 to 3 times too large."}, "notes": ["The gradients are for atoms at rest. Vzz is the tensor's principal value of largest size. A coupling is the size of eQVzz/h, for the isotope's tabulated quadrupole moment Q (Stone, IAEA, INDC(NDS)-0833, 2021). A site's number counts its element's sites in the structure's order.", "The gradients are those of the magnetic state, whose order, uneven filling of the orbitals or slight distortion can give a site a gradient or an asymmetry that the structure's symmetry forbids. Where it makes a site's atoms differ, the largest is given. An NQR line leaves out the hyperfine field of that order, which would split it.", "The remaining notes are on the crystal's structure and ground state.", "Without a U, r²SCAN+rVV10 can turn an insulating sulfide or selenide with moments into a metal, as r²SCAN did GaV₄S₈ in our tests, though most such metals had no gap in HSE06 either.", "r²SCAN+rVV10 can give a metal moments that are too large, or that the real one lacks, and can choose the wrong order."], "caution": "Some of these results are doubtful; see the notes after them.", "structure": {"cell": {"a": 15.061, "b": 3.283, "c": 6.98, "beta": 108.53}, "sites": [["Mn", "4i", 0.3358, 0, 0.6735], ["V", "2a", 0, 0, 0], ["S", "4i", 0.1663, 0, 0.0937], ["S", "4i", 0.1721, 0, 0.567], ["S", "4i", 0.4976, 0, 0.7542]], "relaxed_in": "r²SCAN+rVV10", "starting_structure": "a calculated one from the Alexandria database"}, "values": {"sites": {"Mn": {"Vzz_1e21_V_per_m2": -1.67, "asymmetry": 0.84, "isotope": "55Mn", "quadrupole_coupling_size_MHz": 13.3, "highest_NQR_line_MHz": 3.61}, "V": {"Vzz_1e21_V_per_m2": -3.0, "asymmetry": 0.81, "Vzz_axis": "along a", "isotope": "51V", "quadrupole_coupling_size_MHz": 3.77, "highest_NQR_line_MHz": 0.751}, "S1": {"Vzz_1e21_V_per_m2": -5.57, "asymmetry": 0.41, "isotope": "33S", "quadrupole_coupling_size_MHz": 9.35, "highest_NQR_line_MHz": 4.81}, "S2": {"Vzz_1e21_V_per_m2": -4.26, "asymmetry": 0.36, "isotope": "33S", "quadrupole_coupling_size_MHz": 7.14, "highest_NQR_line_MHz": 3.65}, "S3": {"Vzz_1e21_V_per_m2": 4.49, "asymmetry": 0.97, "isotope": "33S", "quadrupole_coupling_size_MHz": 7.54, "highest_NQR_line_MHz": 4.33}}}, "ground_state": {"method": "r²SCAN+rVV10", "program": "dft", "energy_above_hull_meV_per_atom": 35, "magnetic_order": "antiferromagnetic", "kind_of_order_is_decided_in_this_method": false}, "notes_on_the_results": {"notes": ["At V, a coarser mesh of k-points changes the gradient by 11%.", "By Löwdin's projections, V's d orbitals hold 3.69 electrons, and dxy + dx²−y² − (dxz + dyz)/2 − dz² is −0.15, with z along the axis of Vzz. These counts move charge from anions to cations, so they compare only between sites with like neighbours, and to about 0.03 electron. A positive imbalance makes Vzz more positive, but uneven p orbitals, which aren't counted, often outweigh it.", "At Mn, S1, S2 and S3, a coarser mesh of k-points may change the gradient by up to a quarter, or by 0.04 × 10²¹ V/m² where it is small.", "Where the asymmetry is near 1, Vzz's sign and axis say little.", "The remaining notes are on the crystal's structure and ground state.", "The magnetic order is undecided, since the lowest states are too close to rank with confidence."]}, "run_times": {"this_property": ["r²SCAN+rVV10 single point with electric field gradients, 2 runs (18 atoms, spin-polarised): 47 s (300 k-points) and 78 s (640 k-points) on 16 vCPUs (AMD EPYC).", "r²SCAN+rVV10 single point (18 atoms, 324 k-points, spin-polarised): 71 s on 16 vCPUs (AMD EPYC).", "Together these used 52 vCPU-minutes."]}}